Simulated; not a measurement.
{"step": "Si–H → bare Si + H in a nearby bond", "site": "a dangling bond on Si, backed by three C", "place": "0.8 Å into the 4H-SiC from interface 1, the Si face, (0001), of 4H-SiC under SiO₂", "stack": "SiO₂ on the polar faces of 4H-SiC", "series": ["H that leaves one passivated site, to end in a nearby bond (at H183, a dangling bond on Si, backed by three C) in a stack of SiO₂ on the polar faces of 4H-SiC, by the charge", "the step X–H → bare X + H in a nearby bond (X is the site's own atom), at the dangling bonds in a stack of SiO₂ on the polar faces of 4H-SiC"], "model": "The clean cell has 282 atoms and is 11.1 × 11.1 Å in the plane. It repeats 15 Å of 4H-SiC and 11 Å of amorphous SiO₂, with no vacuum. In the plane the 4H-SiC has r²SCAN's lattice constant (a = 3.078 Å). The film is one small, fully bonded network of about 2.2 g/cm³, which stands in for the glass. Interface 1 has 11 Si–O bonds to the film, with one C adatom on three Si. Interface 2 has eight C–Si and three C–O bonds to the film. The cell is one of 48 networks that were annealed by switching bonds under a model of springs, with eight H atoms on chosen sorts of site. The learned potential PET-MAD relaxed the lowest, and r²SCAN chose among eight for a low energy, a clean gap, a small field in the channel and a usual density. The cell was aged until 47 anneals and pushes with PET-MAD proposed nothing that r²SCAN put 0.01 eV lower. r²SCAN then relaxed its atoms and its period. A real interface has many local structures, and this is only one.", "method": "Plane-wave PAW DFT in our DFT code, with waves that fade out about a cutoff of 510 eV and end at 561, the one k-point (¼, ¼, ¼) and 0.01 eV of Gaussian smearing. A model of springs sketched routes for this step, with its possible partners and the sides from which they meet. A learned potential followed those, and proposed 3 routes. The meta-GGA r²SCAN took a single point at each one's top, and relaxed the ends of each, with all atoms free in a fixed lattice. It ran a climbing-image nudged elastic band of five inner images on 3 of them, and the one with about the lowest top is given, with a preference for the named bonds and for low ends. The screened hybrid HSE06 then relaxed that route's ends and band again. The values in the double range-separated hybrid HISS are single points on HSE06's structures. The values in the GGA RPBE are single points on r²SCAN's structures. The periodic images of each stage's fitted dipole are removed by this study's own model of layered dielectrics. Every functional's start, top and end were solved with a search for lower electronic states. This is one step at one site of one model, and another mechanism can be lower. The energies have no vibrations, tunnelling or temperature.", "known_errors": "Against 10 measured activation energies of H₂'s reaction with dangling bonds and of the H's loss, with zero-point terms, HSE06 was 0.35 eV off on average (16% of their size). That missed our marks, but beat predicting no change between like cases. The others' mean misses were: HISS 0.36 eV (17%), r²SCAN 0.39 eV (18%). At the Si and Ge of a channel, its barriers counted from H₂ in the gas were on average 0.33 eV too low (21%), and its energies to free an H atom 0.48 eV too high (18%). Some of the measured barriers count from H₂ dissolved in the oxide, which could move that first error by 0.1 eV (6%) either way. Those are all in Si, SiGe, SiC or SiO₂, and no other material's, passivant's or step's energy was checked. In 162 cases drawn at random, a wider search from another seed found a top over 0.1 eV lower in r²SCAN for 11, by up to 1.05 eV (65% of its barrier). In 124 cases, VASP's r²SCAN barrier on the same structures differed by 0.01 eV on average (0.9%).", "notes": ["In HSE06 and r²SCAN H283 ends on Si178 alone, and not midway in a bond.", "In HSE06 the program warned that an end may lie above its minimum, which would make the barrier from it too low.", "In HSE06 the path dips at least 0.07 eV under its end on that side of the top, so the barrier from that dip is higher.", "In r²SCAN another route's start, with the reactants placed otherwise, lies 0.05 eV under this one's, so the barrier from there is that much higher.", "In HSE06, HISS, r²SCAN and RPBE the top is lower with more unpaired spins than the path had, and has that state's energy, without a relaxation of its own."], "conventions": "The reaction energy is the end's less the start's. Each is this route's own local minimum, with the reactants or the products side by side, and their lowest form can lie well under it. Atoms keep their numbers in the clean stack, but for added ones and the site's own H, which follow those, and z runs across the layers. Each near atom is given in one periodic image, so a bond may cross the cell's edge. An IAO charge is an atom's charge in our DFT code's intrinsic atomic orbitals.", "bonds_in_HSE06": {"broken": ["Si171–H283", "Si178–C181"], "formed": ["Si178–H283"]}, "barrier_eV": {"HSE06": 4.03, "HISS": 4.16, "r²SCAN": 3.9, "RPBE": 3.88}, "reverse_barrier_eV": {"HSE06": 1.9, "HISS": 1.92, "r²SCAN": 1.88, "RPBE": 1.93}, "reaction_energy_eV": {"HSE06": 2.14, "HISS": 2.24, "r²SCAN": 2.02, "RPBE": 1.96}, "eV over the neutral passivated site alone": {"start": {"HSE06": 0.06, "HISS": 0.07, "r²SCAN": 0.05, "RPBE": 0.04}, "top": {"HSE06": 4.09, "HISS": 4.23, "r²SCAN": 3.95, "RPBE": 3.92}, "end": {"HSE06": 2.2, "HISS": 2.3, "r²SCAN": 2.07, "RPBE": 2.0}}, "agreement_of_the_functionals": {"spread_of_the_barrier": "0.28 eV, or 7% of HSE06's barrier", "all_give_the_reaction_energy_one_sign": true}, "paths": {"HSE06": {"note": "These energies are of the electronic state that the band followed. With the atoms unmoved, the search for lower states lowered the top by 0.34 eV. Only the start, top and end were searched.", "distance_along_it_angstrom": [0.0, 1.49, 2.85, 4.34, 5.58, 6.91, 8.44], "uncorrected_energy_eV": [0.0, 3.32, 4.37, 2.35, 2.14, 2.06, 2.13], "lengths_angstrom": {"C153–Si178": [1.93, 1.91, 2.64, 2.11, 2.03, 1.92, 1.91], "C153–H283": [2.63, 1.35, 1.29, 2.41, 2.54, 2.66, 2.68], "Si171–H283": [1.46, 1.55, 2.41, 3.02, 3.06, 3.45, 3.5], "Si178–C181": [1.99, 1.98, 1.94, 2.13, 2.12, 2.93, 3.01], "Si178–H283": [3.53, 2.29, 1.59, 1.49, 1.51, 1.47, 1.47]}}, "r²SCAN": {"note": "These energies are of the electronic state that the band followed. With the atoms unmoved, the search for lower states lowered the top by 0.31 eV. Only the start, top and end were searched.", "distance_along_it_angstrom": [0.0, 0.98, 1.95, 2.93, 4.13, 5.16, 6.38], "uncorrected_energy_eV": [0.0, 1.37, 3.74, 4.21, 2.86, 2.08, 2.01], "lengths_angstrom": {"C153–Si178": [1.93, 1.94, 2.05, 2.66, 2.44, 2.02, 1.91], "C153–H283": [2.64, 1.93, 1.16, 1.25, 2.22, 2.57, 2.68], "Si171–H283": [1.46, 1.44, 1.81, 2.39, 2.93, 3.11, 3.49], "Si178–C181": [2.0, 2.01, 1.97, 1.94, 2.04, 2.2, 3.02], "Si178–H283": [3.52, 2.66, 1.94, 1.6, 1.45, 1.51, 1.47]}}}, "hydrogen's_vibrations_in_r²SCAN": {"moving_atoms_with_all_others_held": ["H283"], "harmonic_modes_per_cm": {"start": [790, 853, 2351], "top": [783, 1020, 1678], "end": [765, 777, 2239]}, "note": "The top's unstable mode needs atoms that are held here, so it isn't among these, and the top's zero-point term keeps a mode too many.", "zero_point_energy_to_add_eV": {"barrier": {"H": -0.032, "D": -0.022}, "reverse_barrier": {"H": -0.019, "D": -0.013}, "reaction_energy": {"H": -0.013, "D": -0.009}}}, "rates": {"about": "Estimates as (kT/h) exp(−barrier/kT), with any zero-point term above, and with no entropy or tunnelling. They are for atoms that already lie as at that end, so the supply of a reactant isn't in them. A barrier under 0.15 eV has none, nor has a path with no top between its ends, or an end that is held or that lies over a dip. The isotope ratio is from the harmonic partition functions of the modes above. An error of 0.1 eV is a factor of 18 at 125 °C, and of 6 at 400 °C.", "forward at 125 °C": {"log10_per_second": {"HSE06": -37.7, "HISS": -39.3, "r²SCAN": -36.0, "RPBE": -35.8}, "spread_in_decades": 3.5, "rate_over_that_with_D_for_every_moving_H": 1.3}, "forward at 400 °C": {"log10_per_second": {"HSE06": -16.8, "HISS": -17.8, "r²SCAN": -15.8, "RPBE": -15.7}, "spread_in_decades": 2.1, "rate_over_that_with_D_for_every_moving_H": 1.2}, "reverse at 125 °C": {"log10_per_second": {"HSE06": -10.9, "HISS": -11.1, "r²SCAN": -10.6, "RPBE": -11.3}, "spread_in_decades": 0.7, "rate_over_that_with_D_for_every_moving_H": 1.2}, "reverse at 400 °C": {"log10_per_second": {"HSE06": -0.9, "HISS": -1.1, "r²SCAN": -0.8, "RPBE": -1.2}, "spread_in_decades": 0.4, "rate_over_that_with_D_for_every_moving_H": 1.1}}, "electrons_in_HSE06": {"gap of 4H-SiC, eV": 3.13, "start": {"iao_charges": {"H283": -0.11, "Si171": 0.9, "C153": -1.05, "Si178": 1.01}}, "top": {"iao_charges": {"H283": 0.07, "Si171": 0.75, "C153": -0.98, "Si178": 0.85}, "hirshfeld_spins": {"Si171": -0.5, "Si178": 0.26, "C153": 0.19, "C181": 0.08}, "localised orbitals over the valence edge of 4H-SiC": [{"eV": 1.18, "spin": "down", "filling": 1.0, "largest_shares": {"Si171": 0.48, "C155": 0.07}}, {"eV": 1.98, "spin": "up", "filling": 1.0, "largest_shares": {"C153": 0.22, "H283": 0.18, "Si178": 0.16, "C181": 0.09}}, {"eV": 3.43, "spin": "up", "filling": 0.0, "largest_shares": {"Si171": 0.34}}]}, "end": {"iao_charges": {"H283": -0.09, "Si171": 1.2, "C153": -1.06, "Si178": 0.93}, "localised orbitals over the valence edge of 4H-SiC": [{"eV": 1.75, "spin": "both", "filling": 1.0, "largest_shares": {"C181": 0.5}}, {"eV": 2.72, "spin": "both", "filling": 0.0, "largest_shares": {"Si171": 0.38}}]}}, "ends_in_HSE06": {"start": [{"atom": "H283", "bonds_angstrom": {"Si171": 1.458}}, {"atom": "Si171", "bonds_angstrom": {"H283": 1.458, "C156": 1.883, "C153": 1.886, "C155": 1.902}, "bond_angles_degrees": [103.2, 107.3, 108.7, 112.1, 112.4, 112.9]}, {"atom": "C153", "bonds_angstrom": {"Si179": 1.85, "Si171": 1.886, "Si138": 1.898, "Si178": 1.926}, "bond_angles_degrees": [107.1, 107.4, 107.6, 107.6, 109.4, 117.3]}, {"atom": "Si178", "bonds_angstrom": {"C160": 1.838, "C152": 1.922, "C153": 1.926, "C181": 1.994}, "bond_angles_degrees": [74.3, 103.6, 108.6, 109.1, 126.5, 126.5]}], "end": [{"atom": "H283", "bonds_angstrom": {"Si178": 1.469}}, {"atom": "Si171", "bonds_angstrom": {"C153": 1.8, "C156": 1.804, "C155": 1.814}, "bond_angles_degrees": [116.4, 117.8, 118.8]}, {"atom": "C153", "bonds_angstrom": {"Si171": 1.8, "Si179": 1.875, "Si178": 1.914, "Si138": 1.93}, "bond_angles_degrees": [100.5, 107.2, 107.5, 110.0, 115.2, 115.5]}, {"atom": "Si178", "bonds_angstrom": {"H283": 1.469, "C160": 1.844, "C152": 1.882, "C153": 1.914}, "bond_angles_degrees": [104.1, 107.1, 108.0, 108.2, 109.6, 119.5]}]}, "near_atoms_in_HSE06_angstrom": {"start": {"H283": [1.79, 1.17, 1.2], "C153": [0.25, 0.56, -0.85], "Si178": [-0.37, -1.18, -0.3], "Si179": [-0.97, 1.84, -0.3], "Si171": [1.95, 1.1, -0.25], "O277": [-1.02, 1.97, 1.33], "C152": [1.1, -2.34, -0.74], "C160": [-1.82, -1.63, -1.33], "Si138": [0.28, 0.59, -2.75], "C181": [-1.84, -1.56, 0.99], "Si176": [-2.92, -0.53, -0.35], "C163": [-2.66, 1.3, -0.86], "O226": [2.53, -1.48, 1.51], "Si168": [2.78, -1.77, -0.11], "C155": [3.32, -0.11, -0.79], "H182": [-1.85, -1.53, 2.07], "Si137": [1.14, -2.35, -2.69], "C123": [1.59, -0.63, -3.33], "C156": [2.41, 2.83, -0.85], "Si175": [-2.2, -3.09, -0.27], "O264": [2.97, 0.79, 2.94], "Si211": [2.94, -0.83, 2.94], "Si166": [0.76, -4.09, -0.15], "Si140": [3.3, -0.13, -2.69], "Si141": [2.43, 2.83, -2.72], "Si220": [3.6, 2.28, 2.96], "O241": [3.86, 2.97, 1.51], "Si174": [4.09, 3.25, -0.11]}, "top, those over 0.1 Å from the start": {"H283": [0.0, 0.0, 0.0], "C153": [0.42, 0.83, -0.89], "Si178": [-0.48, -1.51, -0.06], "Si179": [-0.93, 1.94, -0.31], "Si171": [2.09, 1.18, -0.25], "C181": [-2.03, -1.81, 1.07], "H182": [-2.1, -1.84, 2.15], "C156": [2.47, 2.91, -0.84], "Si175": [-2.3, -3.18, -0.28], "O264": [2.89, 0.84, 2.82], "O241": [3.92, 3.06, 1.53]}, "end, those over 0.1 Å from the start": {"H283": [-0.08, -1.05, 1.2], "C153": [0.35, 0.62, -0.85], "Si178": [-0.12, -1.14, -0.26], "Si171": [2.06, 1.11, -0.54], "C152": [1.2, -2.36, -0.82], "C160": [-1.7, -1.58, -1.1], "C181": [-2.69, -1.82, 1.14], "Si176": [-2.98, -0.6, -0.2], "H182": [-3.02, -1.93, 2.16], "Si175": [-2.29, -3.07, -0.14], "O264": [2.77, 0.88, 2.55], "Si211": [2.85, -0.73, 2.84], "Si220": [3.52, 2.31, 2.88], "O241": [3.9, 3.08, 1.49]}}, "other_routes_in_r²SCAN": ["Its top lies 0.15 eV over the given one's.", "Its top lies 0.18 eV over the given one's."], "run_times": ["r²SCAN relaxation in our DFT code (282 atoms): 48 s on 16 vCPUs (AMD EPYC).", "r²SCAN single point with a search for lower states in our DFT code, 6 runs (282 atoms): 89 to 598 s each on 16 vCPUs (AMD EPYC, Intel Xeon).", "sketches of the reaction's routes from a model of springs: 3 s on 2 vCPUs (AMD EPYC).", "searches for saddles and their ends with a learned potential, and not DFT (282 atoms): 46 s on one shared H100.", "r²SCAN single point in our DFT code, 3 runs (282 atoms): 27 to 47 s each on 16 vCPUs (AMD EPYC).", "r²SCAN relaxation of a reaction's end in our DFT code, 6 runs (282 atoms): 53 to 187 s each on 16 vCPUs (AMD EPYC).", "r²SCAN elastic band in our DFT code, 3 runs (282 atoms): 591 to 2,055 s each on 16 vCPUs (AMD EPYC, Intel Xeon).", "HSE06 relaxation in our DFT code (282 atoms): 221 s on 16 vCPUs (AMD EPYC).", "HSE06 single point with a search for lower states in our DFT code (282 atoms): 29 s on one H200.", "HSE06 relaxation of a reaction's end in our DFT code, 2 runs (282 atoms): 134 to 172 s each on 16 vCPUs (AMD EPYC).", "HSE06 elastic band in our DFT code (282 atoms): 3,178 s on 32 vCPUs (Intel Xeon).", "HSE06 single point with a search for lower states in our DFT code, 5 runs (282 atoms): 926 to 1,692 s each on 32 vCPUs (AMD EPYC 9755).", "HISS single point with a search for lower states in our DFT code, 5 runs (282 atoms): 940 to 2,043 s each on 32 vCPUs (AMD EPYC 9755).", "HISS single point with a search for lower states in our DFT code (282 atoms): 53 s on one H200.", "RPBE single point with a search for lower states in our DFT code, 6 runs (282 atoms): 70 to 327 s each on 16 vCPUs (AMD EPYC, Intel Xeon).", "r²SCAN displacements of hydrogen in our DFT code, 3 runs (282 atoms): 139 to 175 s each on 16 vCPUs (AMD EPYC, Intel Xeon)."]}